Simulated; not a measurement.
{"series": "GaN with 6 X on cation sites and 6 Sn on cation sites, in a cell of 48 formula units, stress-free", "what_changes": "the element X", "about": "These values are gathered from the members' own records, and the series may have further members that aren't given here. A pair of members is compared in the methods that have both. The methods disagree on it if two put it in opposite orders, each by more than any stated margin, and it's otherwise too close to tell if one is within that margin. Signs are counted likewise. A percentage is null where the mean size is within the margin. Agreement between methods doesn't show that they're right.", "quantities": [{"quantity": "the rock salt phase's energy over the wurtzite phase's, in meV per formula unit", "methods_and_checks": ["DFT, from structures that the learned potential PET-MAD proposed. Each semilocal functional has its own relaxations, and any other method is a single point on those of r²SCAN+rVV10. Rock salt's cations are always quasi-random. The nearest checks against measurements follow, for r²SCAN+rVV10. The dopant's share past which rock salt is lower than wurtzite, against where it first appears in films: 33% off on 4 values (mark 25%). This missed our marks. It's 49% against 35 to 40% in AlScN, 37% against 58% in ZnMgO, and 19% against 30% in AlCrN."], "members": [{"member": "Be", "r²SCAN+rVV10": 756.5, "r²SCAN": 797.1, "PBEsol": 726.6, "LDA": 743.0, "HSE06": 807.3}, {"member": "Mg", "r²SCAN+rVV10": 623.0, "r²SCAN": 677.5, "PBEsol": 600.9, "LDA": 609.7, "HSE06": 690.2}, {"member": "Ca", "note": "Its own record lists a doubt. In r²SCAN, the rock salt phase distorted past our own limit of 0.40 Å rms.", "r²SCAN+rVV10": 558.0, "PBEsol": 529.1, "LDA": 536.1, "HSE06": 624.5}, {"member": "Sr", "note": "No value, as the rock salt phase distorted past our own limit of 0.40 Å rms."}, {"member": "Zn", "r²SCAN+rVV10": 726.9, "r²SCAN": 782.3, "PBEsol": 709.4, "LDA": 726.1, "HSE06": 793.8}], "agreement": {"margin": 2.0, "all methods": {"on_each_member's_sign": {"agree": 4, "disagree": 0}, "on_each_pair's_order": {"agree": 6, "disagree": 0}}, "PBEsol against r²SCAN+rVV10": {"on_each_member's_sign": {"agree": 4, "disagree": 0}, "on_each_pair's_order": {"agree": 6, "disagree": 0}, "mean_difference": -24.6, "mean_absolute_difference_as_percent_of_the_mean_size": 3.7, "mean_absolute_difference_in_changes_between_members_as_percent_of_their_mean_size": 6.3}, "LDA against r²SCAN+rVV10": {"on_each_member's_sign": {"agree": 4, "disagree": 0}, "on_each_pair's_order": {"agree": 6, "disagree": 0}, "mean_difference": -12.4, "mean_absolute_difference_as_percent_of_the_mean_size": 1.9, "mean_absolute_difference_in_changes_between_members_as_percent_of_their_mean_size": 9.1}, "HSE06 against r²SCAN+rVV10": {"on_each_member's_sign": {"agree": 4, "disagree": 0}, "on_each_pair's_order": {"agree": 6, "disagree": 0}, "mean_difference": 62.8, "mean_absolute_difference_as_percent_of_the_mean_size": 9.4, "mean_absolute_difference_in_changes_between_members_as_percent_of_their_mean_size": 7.1}, "r²SCAN against r²SCAN+rVV10": {"on_each_member's_sign": {"agree": 3, "disagree": 0}, "on_each_pair's_order": {"agree": 3, "disagree": 0}, "mean_difference": 50.2, "mean_absolute_difference_as_percent_of_the_mean_size": 7.1, "mean_absolute_difference_in_changes_between_members_as_percent_of_their_mean_size": 11.1}}}, {"quantity": "the wurtzite phase's gap, in eV", "methods_and_checks": ["DFT, from structures that the learned potential PET-MAD proposed. Each semilocal functional has its own relaxations, and any other method is a single point on those of r²SCAN+rVV10. The gap counts a defect's level. The nearest checks against measurements follow. The HSE06 gap, against AlScN, AlBN, AlYN and ZnMgO films: 12% off on 13 values (mark 10%); the changes are 39% off; 7 of 8 go the right way. This missed our marks."], "members": [{"member": "Be", "r²SCAN+rVV10": 1.54, "r²SCAN": 1.54, "PBEsol": 1.12, "LDA": 1.25, "HSE06": 2.36}, {"member": "Mg", "r²SCAN+rVV10": 1.25, "r²SCAN": 1.25, "PBEsol": 0.83, "LDA": 0.97, "HSE06": 2.09}, {"member": "Ca", "r²SCAN+rVV10": 0.83, "r²SCAN": 0.83, "PBEsol": 0.47, "LDA": 0.6, "HSE06": 1.65}, {"member": "Sr", "r²SCAN+rVV10": 0.49, "r²SCAN": 0.51, "PBEsol": 0.2, "LDA": 0.31, "HSE06": 1.28}, {"member": "Zn", "r²SCAN+rVV10": 0.87, "r²SCAN": 0.87, "PBEsol": 0.49, "LDA": 0.62, "HSE06": 1.76}], "agreement": {"margin": 0.03, "all methods": {"on_each_member's_sign": {"agree": 5, "disagree": 0}, "on_each_pair's_order": {"agree": 9, "disagree": 0, "too_close_to_tell": 1}}, "r²SCAN against r²SCAN+rVV10": {"on_each_member's_sign": {"agree": 5, "disagree": 0}, "on_each_pair's_order": {"agree": 10, "disagree": 0}, "mean_difference": 0.004, "mean_absolute_difference_as_percent_of_the_mean_size": 0.4, "mean_absolute_difference_in_changes_between_members_as_percent_of_their_mean_size": 1.6}, "PBEsol against r²SCAN+rVV10": {"on_each_member's_sign": {"agree": 5, "disagree": 0}, "on_each_pair's_order": {"agree": 9, "disagree": 0, "too_close_to_tell": 1}, "mean_difference": -0.374, "mean_absolute_difference_as_percent_of_the_mean_size": 37.6, "mean_absolute_difference_in_changes_between_members_as_percent_of_their_mean_size": 12.7}, "LDA against r²SCAN+rVV10": {"on_each_member's_sign": {"agree": 5, "disagree": 0}, "on_each_pair's_order": {"agree": 9, "disagree": 0, "too_close_to_tell": 1}, "mean_difference": -0.246, "mean_absolute_difference_as_percent_of_the_mean_size": 24.7, "mean_absolute_difference_in_changes_between_members_as_percent_of_their_mean_size": 10.7}, "HSE06 against r²SCAN+rVV10": {"on_each_member's_sign": {"agree": 5, "disagree": 0}, "on_each_pair's_order": {"agree": 10, "disagree": 0}, "mean_difference": 0.832, "mean_absolute_difference_as_percent_of_the_mean_size": 83.5, "mean_absolute_difference_in_changes_between_members_as_percent_of_their_mean_size": 8.7}}}, {"quantity": "the barrier to uniform reversal by the layered hexagonal structure, in meV per formula unit", "methods_and_checks": ["DFT, from structures that the learned potential PET-MAD proposed. Each semilocal functional has its own relaxations, and any other method is a single point on those of r²SCAN+rVV10. A barrier is its top over the starting state, so it leaves out the larger climb from any lower structure on the way. Barriers have no measured values. The nearest checks against measurements follow, for r²SCAN+rVV10. The steepest slope of a uniform reversal's energy against its polarisation, in stress-free cells, against alloy films' coercive fields: 4.0 times as large on 9 values (mark 50%). This missed our marks. In clamped AlScN it's 6 times. Films switch by nuclei and moving walls. That slope's relative changes, against those of coercive fields: the changes are 39% off; 12 of 14 go the right way. This met our marks."], "members": [{"member": "Be", "r²SCAN+rVV10": 412.3, "r²SCAN": 413.1, "PBEsol": 396.0, "LDA": 412.2, "HSE06": 409.9}, {"member": "Mg", "r²SCAN+rVV10": 366.6, "r²SCAN": 374.6, "PBEsol": 350.9, "LDA": 362.7, "HSE06": 372.6}, {"member": "Ca", "r²SCAN+rVV10": 345.4, "r²SCAN": 354.7, "PBEsol": 325.9, "LDA": 334.2, "HSE06": 356.4}, {"member": "Sr", "r²SCAN+rVV10": 382.5, "r²SCAN": 389.0, "PBEsol": 357.9, "LDA": 370.0, "HSE06": 390.9}, {"member": "Zn", "r²SCAN+rVV10": 399.8, "r²SCAN": 405.2, "PBEsol": 383.3, "LDA": 398.9, "HSE06": 402.1}], "agreement": {"margin": 2.0, "all methods": {"on_each_member's_sign": {"agree": 5, "disagree": 0}, "on_each_pair's_order": {"agree": 10, "disagree": 0}}, "r²SCAN against r²SCAN+rVV10": {"on_each_member's_sign": {"agree": 5, "disagree": 0}, "on_each_pair's_order": {"agree": 10, "disagree": 0}, "mean_difference": 6.0, "mean_absolute_difference_as_percent_of_the_mean_size": 1.6, "mean_absolute_difference_in_changes_between_members_as_percent_of_their_mean_size": 11.7}, "PBEsol against r²SCAN+rVV10": {"on_each_member's_sign": {"agree": 5, "disagree": 0}, "on_each_pair's_order": {"agree": 10, "disagree": 0}, "mean_difference": -18.5, "mean_absolute_difference_as_percent_of_the_mean_size": 4.9, "mean_absolute_difference_in_changes_between_members_as_percent_of_their_mean_size": 12.6}, "LDA against r²SCAN+rVV10": {"on_each_member's_sign": {"agree": 5, "disagree": 0}, "on_each_pair's_order": {"agree": 10, "disagree": 0}, "mean_difference": -5.72, "mean_absolute_difference_as_percent_of_the_mean_size": 1.5, "mean_absolute_difference_in_changes_between_members_as_percent_of_their_mean_size": 21.0}, "HSE06 against r²SCAN+rVV10": {"on_each_member's_sign": {"agree": 5, "disagree": 0}, "on_each_pair's_order": {"agree": 10, "disagree": 0}, "mean_difference": 5.06, "mean_absolute_difference_as_percent_of_the_mean_size": 1.6, "mean_absolute_difference_in_changes_between_members_as_percent_of_their_mean_size": 19.7}}}, {"quantity": "the barrier on the lowest free path found, in meV per formula unit", "methods_and_checks": ["DFT, from structures that the learned potential PET-MAD proposed. Each semilocal functional has its own relaxations, and any other method is a single point on those of r²SCAN+rVV10. A barrier is its top over the starting state, so it leaves out the larger climb from any lower structure on the way. On a free path the rows of atoms needn't reverse in step, so its barrier depends on the cell's size. The main method is r²SCAN+rVV10. The other methods have only the saddle that is highest in the main one. Barriers have no measured values. The nearest checks against measurements follow, for r²SCAN+rVV10. The steepest slope of a uniform reversal's energy against its polarisation, in stress-free cells, against alloy films' coercive fields: 4.0 times as large on 9 values (mark 50%). This missed our marks. In clamped AlScN it's 6 times. Films switch by nuclei and moving walls. That slope's relative changes, against those of coercive fields: the changes are 39% off; 12 of 14 go the right way. This met our marks."]}, {"quantity": "the polarisation that reverses by the layered hexagonal structure, in μC/cm²", "methods_and_checks": ["DFT, from structures that the learned potential PET-MAD proposed. Each semilocal functional has its own relaxations, and any other method is a single point on those of r²SCAN+rVV10. The nearest checks against measurements follow, for r²SCAN+rVV10. The polarisation, against the remanent one of AlScN, AlBN, AlYN, AlGdN, GaScN and ZnMgO films: 7% off on 15 values (mark 10%); the changes are 37% off; 6 of 6 go the right way. This met our marks."], "members": [{"member": "Be", "r²SCAN+rVV10": 133.4, "r²SCAN": 132.7, "PBEsol": 133.2, "LDA": 135.9}, {"member": "Mg", "r²SCAN+rVV10": 127.6, "r²SCAN": 127.0, "PBEsol": 127.2, "LDA": 129.8}, {"member": "Ca", "r²SCAN+rVV10": 122.4, "r²SCAN": 121.8, "PBEsol": 122.2, "LDA": 124.6}, {"member": "Sr", "r²SCAN+rVV10": 120.8, "r²SCAN": 120.1, "PBEsol": 120.4, "LDA": 122.9}, {"member": "Zn", "r²SCAN+rVV10": 129.4, "r²SCAN": 128.7, "PBEsol": 129.1, "LDA": 131.9}], "agreement": {"margin": 0.3, "all methods": {"on_each_member's_sign": {"agree": 5, "disagree": 0}, "on_each_pair's_order": {"agree": 10, "disagree": 0}}, "r²SCAN against r²SCAN+rVV10": {"on_each_member's_sign": {"agree": 5, "disagree": 0}, "on_each_pair's_order": {"agree": 10, "disagree": 0}, "mean_difference": -0.66, "mean_absolute_difference_as_percent_of_the_mean_size": 0.5, "mean_absolute_difference_in_changes_between_members_as_percent_of_their_mean_size": 0.9}, "PBEsol against r²SCAN+rVV10": {"on_each_member's_sign": {"agree": 5, "disagree": 0}, "on_each_pair's_order": {"agree": 10, "disagree": 0}, "mean_difference": -0.3, "mean_absolute_difference_as_percent_of_the_mean_size": 0.2, "mean_absolute_difference_in_changes_between_members_as_percent_of_their_mean_size": 1.9}, "LDA against r²SCAN+rVV10": {"on_each_member's_sign": {"agree": 5, "disagree": 0}, "on_each_pair's_order": {"agree": 10, "disagree": 0}, "mean_difference": 2.3, "mean_absolute_difference_as_percent_of_the_mean_size": 1.8, "mean_absolute_difference_in_changes_between_members_as_percent_of_their_mean_size": 3.4}}}]}